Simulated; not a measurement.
{"formula": "MgSiAsP", "space_group": "Cc", "property": "Pockels effect", "method": {"name": "r²SCAN perturbation theory for χ⁽²⁾, the Raman tensors, the Born charges and the vibrations at Γ, in a clamped cell at 0 K and at low optical frequency", "program": "The DFT code, with our own scripts for combining those by Veithen, Gonze and Ghosez's formula", "known_error": "The error of these figures isn't known, since our tests against measurement counted no such run."}, "notes": ["The remaining notes are on the crystal's structure and ground state.", "The gap in r²SCAN is typically 20 to 30% too narrow, by our tests."], "caution": "Some of these results are doubtful; see the notes after them.", "structure": {"cell": {"a": 8.232, "b": 8.231, "c": 6.595, "beta": 127.79}, "sites": [["Mg", "4a", 0, 0.1316, 0], ["Si", "4a", 0.0119, 0.3803, 0.4997], ["As", "4a", 0.152, 0.1431, 0.7497], ["P", "4a", 0.1127, 0.3967, 0.2502]], "relaxed_in": "r²SCAN", "starting_structure": "a calculated one from the Open Quantum Materials Database"}, "values": {"largest_r_pm_per_V": null, "largest_n3r_pm_per_V": null, "largest_n3r_over_the_permittivity_along_the_field_pm_per_V": null}, "ground_state": {"method": "r²SCAN", "program": "dft", "energy_above_hull_meV_per_atom": 2, "magnetic_order": "none"}, "notes_on_the_results": {"notes": ["This run failed a check, so its figures are only in these notes, as calculated, and aren't given as values. The program's own bound on the numerical error of its third-order response, in r²SCAN, stayed over a quarter of the largest entry on the meshes that were tried.", "The electrons' response keeps r²SCAN's own gap, which is about 1.5 eV on its k-mesh, though a mesh can miss the band edges. The cell is clamped, as above its acoustic resonances, so the part that a piezoelectric strain adds is left out.", "r in pm/V, with its electrons' and its ions' parts in brackets, and x along a, y along b and z normal to both: r₂₃ = −2.52 (−2.95, +0.42), r₁₃ = +2.52 (+2.93, −0.41), r₄₂ = −2.48 (−2.83, +0.35), r₅₁ = +2.47 (+2.81, −0.34), r₃₁ = +0.39 (+0.25, +0.14), r₂₁ = +0.36 (+0.19, +0.17), and the other independent entries are smaller.", "The largest coefficient for any polarisation of the light and direction of the field is 3.11 pm/V, for light polarised at θ = 52° from z and φ = 0° from x, and a field at θ = 53° from z and φ = 0° from x. The clamped permittivity along that field is 10.5.", "Of that coefficient, taken as positive, the electrons give +3.44 pm/V and the ions −0.33. The ions' largest parts come from the vibrations at 377 cm⁻¹ (−0.20 pm/V, with its kinetic energy 73% on Si and 23% on As), 431 cm⁻¹ (−0.13 pm/V, with 63% on Si and 32% on P) and 307 cm⁻¹ (+0.12 pm/V, with 54% on Mg, 26% on P and 19% on Si).", "The electrons' refractive index n at low frequency is 2.846 for light polarised at θ = 87° from z and φ = 180° from x; 2.850 along b; 2.909 at θ = 3° from z and φ = 0° from x (x lies along a, and z is normal to a and b). A field E changes the refractive index n by −n³rE/2.", "The product n³r reaches 73.7 pm/V, for about the same light and field as r.", "The ratio of n³r to the clamped permittivity along the field reaches 7.00 pm/V, for about the same light and field as r.", "The k-points, the basis and the real-space grids leave an error of up to about 44% of the largest entry of χ⁽²⁾ or of the Raman tensors. That is the program's own bound, whose part from the k-points was 2 to 25 times the true error in our tests."]}, "run_times": {"this_property": ["r²SCAN DFPT Raman tensors and χ⁽²⁾ with their ground state, 2 runs (8 atoms, 6×6×6 k-mesh for the field's response in a reduced basis): 6.2 min (4×4×4 k-mesh) and 9.5 min (180 k-points) on 16 vCPUs (AMD EPYC).", "r²SCAN DFPT Γ-point phonons, permittivity and Born charges with their ground state (8 atoms, 80 k-points, 96-point k-mesh for the field's response in a reduced basis): 4.0 min on 16 vCPUs (Intel Xeon).", "Together these used 5.3 vCPU-hours."]}}